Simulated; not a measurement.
{"formula": "ZnPt3O6", "space_group": "Cmmm", "property": "lattice thermal conductivity", "of": {"temperature_K": 300}, "method": {"name": "the phonons' Boltzmann equation with three-phonon, four-phonon and isotope scattering, and wave-like tunnelling between branches, on forces from r²SCAN", "program": "The DFT code, phono3py 4.13 and FourPhonon 1.3, with our own scripts for the force constants", "known_error": "In our test of r²SCAN near 300 K on 44 crystals that are bonded in three dimensions, it lay typically 13% above single crystals' measured values and 50% above polycrystals', and one in ten was off by a factor of 2."}, "notes": ["The crystal is taken as perfectly ordered, and any mixing of its elements on one kind of site, as in a solid solution, would usually lower the conductivity, and greatly if their masses differ widely.", "The conductivity is a mean over directions, for the perfect lattice as it is at 0 K, whether or not that survives to this temperature.", "The force constants were fitted to the forces in 128 randomly displaced supercells, with Born charges found by perturbation theory with r²SCAN.", "The strongest bonds set the cubic forces' share, which says little of a loosely held atom.", "The carriers' medians are weighted by the heat that each mode carries, and that of the free path needn't be the product of the other two. These medians follow whichever modes still carry the heat, so more scattering can raise them.", "Branches are counted from the lowest at each wavevector.", "The phonons' mesh has 910 wavevectors, and a listed mode's share of the heat is that of all its equivalent wavevectors together. The modes nearest Γ also stand for the longer waves that the mesh misses, so their shares, and those of the lowest frequencies, depend on the mesh.", "Tunnelling between branches is in the conductivity, and is left out of the shares of the heat and of the medians.", "The grains' walls are taken to scatter every phonon. The values by axis within one grain have the bulk crystal's tunnelling.", "An element's sites are numbered in the order in which the structure lists them.", "Wavevectors q are in the reciprocal axes of the conventional cell. After ≡ comes the shortest equivalent one.", "The values leave out spin–orbit coupling.", "The remaining notes are on the crystal's structure and ground state.", "The gap of an oxide of Zn, Cd, In or tetravalent Sn in r²SCAN is often half the real one."], "structure": {"cell": {"a": 7.112, "b": 9.937, "c": 3.173}, "sites": [["Zn", "2a", 0, 0, 0], ["Pt", "2b", 0.5, 0, 0], ["Pt", "4f", 0.25, 0.25, 0.5], ["O", "4j", 0, 0.1493, 0.5], ["O", "8p", 0.211, 0.3722, 0]], "relaxed_in": "r²SCAN", "starting_structure": "a calculated one from the Materials Project"}, "values": {"conductivity_W_per_m_K": 22, "conductivity_by_axis_W_per_m_K": {"a": 22, "b": 16, "c": 27}, "isotopically_pure_conductivity_W_per_m_K": 22, "conductivity_in_100_nm_grains_W_per_m_K": 11, "conductivity_by_axis_within_one_100_nm_grain_W_per_m_K": {"a": 8.9, "b": 8.0, "c": 15}, "frequency_below_which_heat_is_carried_in_100_nm_grains_cm-1": {"50%": 110, "90%": 357}, "percent_of_heat_by_the_lowest_three_branches_in_100_nm_grains": 52, "lattice_thermal_diffusivity_mm2_per_s": 8.0, "isochoric_heat_capacity_MJ_per_m3_K": 2.71, "heat_carriers": {"median_free_path_nm": 110, "median_speed_km_per_s": 2.9, "median_lifetime_ps": 33, "percent_of_heat_capacity_that_carries_half_the_heat": 0.87}, "frequency_below_which_heat_is_carried_cm-1": {"50%": 62, "90%": 200}, "percent_of_heat_by_frequency_cm-1": {"0 to 50": 38, "50 to 100": 32, "100 to 150": 13, "150 to 200": 7, "200 to 250": 4, "250 to 300": 0, "300 to 350": 1, "350 to 400": 1, "over 400": 4}, "percent_of_heat_by_branch": {"1": 18, "2": 34, "3": 22, "4": 3, "5": 3, "6": 2, "7 to 30": 18}, "modes_that_carry_the_most_heat": [{"branch": 2, "at": "q = (0, 0, 1/13)", "equivalent_wavevectors": 2, "frequency_cm-1": 21, "speed_km_per_s": 2.6, "lifetime_ps": 890, "percent_of_heat": 5.0}, {"branch": 1, "at": "q = (1/7, 0, 0)", "equivalent_wavevectors": 2, "frequency_cm-1": 18, "speed_km_per_s": 2.6, "lifetime_ps": 1100, "percent_of_heat": 5.0}, {"branch": 3, "at": "q = (0, 0, 1/13)", "equivalent_wavevectors": 2, "frequency_cm-1": 44, "speed_km_per_s": 5.3, "lifetime_ps": 130, "percent_of_heat": 3.0}, {"branch": 3, "at": "q = (1/7, 0, 1/13)", "equivalent_wavevectors": 4, "frequency_cm-1": 55, "speed_km_per_s": 5.1, "lifetime_ps": 90, "percent_of_heat": 3.0}, {"branch": 3, "at": "q = (0, 1/5, 0)", "equivalent_wavevectors": 2, "frequency_cm-1": 39, "speed_km_per_s": 5.7, "lifetime_ps": 110, "percent_of_heat": 2.2}, {"branch": 2, "at": "q = (1/7, 1/5, 0)", "equivalent_wavevectors": 4, "frequency_cm-1": 28, "speed_km_per_s": 3.0, "lifetime_ps": 200, "percent_of_heat": 2.1}, {"branch": 3, "at": "q = (1/7, 1/5, 0)", "equivalent_wavevectors": 4, "frequency_cm-1": 56, "speed_km_per_s": 5.6, "lifetime_ps": 56, "percent_of_heat": 2.0}, {"branch": 2, "at": "q = (0, 1/5, 1/13)", "equivalent_wavevectors": 4, "frequency_cm-1": 31, "speed_km_per_s": 3.3, "lifetime_ps": 150, "percent_of_heat": 2.0}], "heat_capacity_weighted_anharmonic_linewidth_percent_of_frequency": 1.2, "cubic_forces_at_classical_thermal_displacements_percent_of_harmonic": 12, "four_phonon_percent_of_heat_carrying_phonons_scattering": 11, "tunnelling_percent_of_conductivity": 1}, "ground_state": {"method": "r²SCAN", "program": "dft", "energy_above_hull_meV_per_atom": 0, "magnetic_order": "none"}, "notes_on_the_results": {"notes": ["The conductivity would be 20% higher without four-phonon scattering, and 1% lower in the relaxation-time approximation.", "Our own correction for the longest sound waves, which phono3py's mesh samples poorly, gives 14% of the conductivity.", "By the fitted force constants, the lowest optical mode at Γ is 100 cm⁻¹, moving the atoms mostly along a, with 85% of its kinetic energy on Zn and 14% on Pt (12% on Pt2); and the lowest mode of the waves that double the cell, at the zone-boundary point q = (1, 0, 0) ≡ (0, 1, 0), is 36 cm⁻¹, moving the atoms mostly along c, with 83% of its kinetic energy on Pt (83% on Pt2) and 17% on O (12% on O2). Under 40 cm⁻¹ the fit can be off by tens of cm⁻¹, and can hide a weak instability.", "A separate calculation of its harmonic spectrum, by frozen waves, found no imaginary mode at its own wavevectors."]}, "run_times": {"this_property": ["Drawing of randomly displaced supercells: 1 s on 4 vCPUs (Intel Xeon).", "r²SCAN single point, 98 runs: from 10 s (50 atoms, 12 k-points) to 32 s (50 atoms, 36 k-points) on 16 vCPUs (AMD EPYC), summing to 22 min.", "r²SCAN single point, 34 runs: from 19 s (30 atoms, 18 k-points) to 30 s (30 atoms, 3×3×3 k-mesh) on 4 vCPUs (AMD EPYC), summing to 13 min.", "r²SCAN DFPT permittivity and Born charges with their ground state (10 atoms, 336 k-points, 1,344-point k-mesh for the density and further k-points of its own for the field's response): 2.6 min on 16 vCPUs (AMD EPYC).", "phono3py and FourPhonon, phonon Boltzmann transport with three-phonon scattering and randomly sampled four-phonon processes, after a fit of force constants to given forces (10 atoms, 910 three-phonon q-points): 3.6 min on 16 vCPUs (AMD EPYC).", "Together these used 8.4 vCPU-hours."]}}